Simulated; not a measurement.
{"film": "amorphous In–Ga–Zn oxide (In:Ga:Zn = 3:1:2)", "defect": "an oxygen vacancy", "method": "Plane-wave PAW DFT in VASP 6.6.1, with the potentials In_d, Ga_d_GW, Zn, O and H, at 450 eV, in a periodic amorphous cell of about 72 metal atoms, made self-consistent at the one k-point (¼, ¼, ¼). Each run begins with a rough one in PBEsol, which in a charged cell gives a BRMIX warning, as it starts from neutral atoms. Every run is a single point at a structure that r²SCAN relaxed in our DFT code, in a cell that a learned potential had quenched. A defect's structure is a minimum from a search about one site. It needn't be the lowest there, nor its charge the stable one. The cell has one defect for about 100 O, and a uniform background cancels any charge. Its O are matched to the perfect film's by the least movement, which also names any vacant site, and a distance from the defect is from the nearest of that site and its H. The O K edge is the absorption of X-rays by one O's 1s electron, in the dipole approximation, as the mean of three polarisations. The cell is made self-consistent, without spin, with a whole 1s electron or half of one taken from that O and from the cell, in the meta-GGA r²SCAN or LAK. With that density held, the empty levels are found at four special k-points. A line's energy is its level, plus the cost in total energy of the whole hole in the same functional, plus one constant for each method, which puts crystalline ZnO's highest peak at 537.6 eV, the median of seven published spectra, which span 1.1 eV. Lines are Gaussians, 1 eV wide at half height, and there are no vibrations or excitations of a second electron. Everything is for 528 to 548 eV. The edge is where the cross-section first reaches 0.25 Mb, the mean energy is weighted by it, and a peak is a maximum that stands out by 3% of the highest. An initial-state shift is the depth of r²SCAN's 1s level with no hole, less the mean in the perfect cell. For that, the levels of the half of the atoms that lie furthest from the defect are aligned with the perfect cell's. The O is the hydroxyl's, or at a vacancy the one within 4 Å whose level the vacancy changes most, up or down. It's compared with the O at the same site of the perfect film. A film's spectrum would be the mean over all its O. The initial-state shifts aren't corrected for the charged defect's periodic images or background. In, Ga and Zn count as bonded to O within 2.65, 2.35 and 2.5 Å, and to H within 2.45, 2.2 and 2.25, and H to O within 1.3.", "film's_making": "The film is modelled by 7 cubic, periodic and stoichiometric cells of 168 atoms, with no surface and no hydrogen of their own. A learned potential cooled each from a melt, at 10 K/ps from 1,900 to 700 K, at no pressure. 1 more of this film's cells was dropped for beginning to crystallise. r²SCAN relaxed the cells to zero pressure, though a cube keeps a shear stress of about 1 GPa, and aged them: it put a vacancy (neutral, and +2) or a proton at each O, or a hydride beside each metal atom, relaxed, undid that and relaxed again, and kept any form that was over 0.04 eV lower with no O–O or metal–metal bond. A wider search can still find lower ones. A sputtered or ALD film isn't made so, and its structure may differ.", "known_errors": "At three sites in r²SCAN with a whole hole, a 3×3×3 mesh in place of the four k-points changed the cross-section by 1% on average, and moved the edge and peaks by at most 0.1 eV, though a faint peak can come or go. No larger cell was tried, and no second code has repeated a spectrum.", "lab_check": "Six measured peaks of crystalline β-Ga₂O₃, In₂O₃ and Mg(OH)₂ were compared with our nearest ones. On the scale that we had fixed beforehand, from the highest peaks of ZnO and MgO, r²SCAN's with a whole hole were 1.0 eV off on average, or 30% of the peaks' spacing, which misses our bar of 15%. That matched different peaks of MgO, so after seeing the spectra we set the scale here on ZnO alone. On it the miss is 0.5 eV (15%) with a whole hole in either functional, which is no fresh test. Half a hole does as well on the oxides, but gives no separate first peak in the hydroxide. The heights weren't checked, and we found no measured spectrum of a film like these or of a defect.", "series": "O K edges: oxygen vacancies in amorphous In–Ga–Zn oxide (In:Ga:Zn = 3:1:2)", "cell": {"name": "cell 4, site 73", "atoms_with_no_defect": "In36 Ga12 Zn24 O96", "side_Å": 12.93, "film's_density_g/cm³": 6.19}, "charge": "+2", "metals_about_the_vacant_site_in_the_perfect_film": "In2GaZn", "atoms_within_4_Å_of_the_defect_or_described_below,_by_their_numbers_in_this_cell,_xyz_in_Å": "the vacant site: 0.00 0.00 0.00; O 153: 0.53 1.69 -0.75; In 3: -1.24 0.77 -1.45; In 24: 2.22 0.60 0.03; Ga 45: -1.07 1.06 1.86; O 96: -0.44 -0.59 2.39; O 155: -2.25 1.10 0.46; Zn 49: -1.38 -2.44 -0.78; O 156: -2.34 -0.97 -1.54; O 161: 0.34 -2.98 -0.33; O 141: 2.78 -1.38 0.05; O 131: 0.03 2.50 1.93; O 87: -0.12 0.45 -3.15; O 137: 2.37 0.40 2.17; Ga 47: 0.47 3.22 0.29; O 76: 2.85 0.35 -2.05; O 148: -2.66 -2.42 0.80; O 103: 2.46 2.72 0.83; In 33: 1.42 -1.01 3.47; Zn 57: -3.76 -0.97 -0.11; In 31: -2.00 -1.94 2.77; O 152: -2.40 2.42 -2.08", "about_this_form": ["The perfect film here is a lower form of the cell, to which the search for this defect led.", "The film doesn't go back once this defect is undone, so its changes include a lasting rearrangement."], "O": "atom 87", "is": "the most changed O within 4 Å", "neighbours_(and_how_many_O_each_metal_has)": "Zn at 1.79 Å (3 O), In at 2.06 Å (5 O), In at 2.06 Å (5 O)", "from_the_defect_Å": 3.19, "in_the_perfect_film": "Zn at 1.90 Å (4 O), In at 2.03 Å (6 O), In at 2.05 Å (6 O)", "moved_from_there_Å": 0.25, "initial-state_shift_in_r²SCAN_eV": 0.07, "of_which_the_change_from_the_perfect_film_eV": 0.74, "absorption_in_the_perfect_film": {"cross-section_in_Mb_at_every_0.5_eV_from_528_eV": {"r²SCAN, whole hole": "0.00 0.00 0.00 0.00 0.02 0.06 0.12 0.23 0.40 0.67 0.95 0.91 0.63 0.48 0.50 0.54 0.58 0.66 0.74 0.73 0.74 0.82 0.88 0.85 0.75 0.68 0.62 0.49 0.40 0.35 0.30 0.26 0.25 0.24 0.25 0.27 0.27 0.26 0.26 0.28 0.33", "r²SCAN, half a hole": "0.00 0.00 0.01 0.02 0.05 0.09 0.16 0.25 0.39 0.64 0.95 0.96 0.71 0.56 0.54 0.55 0.61 0.72 0.79 0.77 0.79 0.88 1.00 1.06 1.03 0.99 0.86 0.69 0.57 0.47 0.39 0.34 0.30 0.30 0.31 0.30 0.29 0.29 0.30 0.34 0.38", "LAK, whole hole": "0.00 0.00 0.00 0.01 0.02 0.06 0.13 0.25 0.43 0.69 0.93 0.89 0.62 0.48 0.51 0.54 0.57 0.64 0.71 0.72 0.73 0.80 0.84 0.80 0.70 0.63 0.59 0.49 0.40 0.35 0.29 0.25 0.24 0.24 0.25 0.26 0.26 0.25 0.25 0.28 0.33"}, "peaks_in_eV_(and_Mb)": {"r²SCAN, whole hole": "533.2 (0.98), 539.1 (0.88)", "r²SCAN, half a hole": "533.2 (1.01), 539.4 (1.06)", "LAK, whole hole": "533.2 (0.96), 539.0 (0.84)"}, "edge_eV": {"r²SCAN, whole hole": 531.58, "r²SCAN, half a hole": 531.51, "LAK, whole hole": 531.51}, "mean_energy_eV": {"r²SCAN, whole hole": 538.3, "r²SCAN, half a hole": 538.56, "LAK, whole hole": 538.23}}, "absorption_with_the_defect": {"cross-section_in_Mb_at_every_0.5_eV_from_528_eV": {"r²SCAN, whole hole": "0.00 0.00 0.00 0.00 0.00 0.01 0.05 0.19 0.43 0.66 0.90 1.03 0.90 0.82 0.81 0.73 0.61 0.53 0.48 0.48 0.47 0.48 0.52 0.55 0.61 0.68 0.68 0.58 0.45 0.39 0.40 0.39 0.36 0.34 0.35 0.35 0.33 0.34 0.37 0.38 0.36", "r²SCAN, half a hole": "0.00 0.00 0.00 0.00 0.01 0.04 0.11 0.24 0.37 0.55 0.83 0.98 0.93 0.95 0.99 0.91 0.79 0.67 0.62 0.58 0.54 0.57 0.59 0.63 0.74 0.85 0.84 0.68 0.56 0.54 0.50 0.46 0.42 0.42 0.41 0.37 0.37 0.39 0.41 0.40 0.39", "LAK, whole hole": "0.00 0.00 0.00 0.00 0.00 0.01 0.08 0.26 0.52 0.71 0.91 0.96 0.85 0.82 0.78 0.67 0.57 0.51 0.46 0.44 0.44 0.46 0.51 0.54 0.59 0.65 0.64 0.55 0.44 0.39 0.39 0.39 0.36 0.33 0.33 0.33 0.32 0.33 0.36 0.37 0.34"}, "peaks_in_eV_(and_Mb)": {"r²SCAN, whole hole": "533.4 (1.04), 540.8 (0.69)", "r²SCAN, half a hole": "533.5 (0.98), 534.9 (0.99), 540.7 (0.87)", "LAK, whole hole": "533.3 (0.98), 540.7 (0.66)"}, "edge_eV": {"r²SCAN, whole hole": 531.64, "r²SCAN, half a hole": 531.53, "LAK, whole hole": 531.47}, "mean_energy_eV": {"r²SCAN, whole hole": 538.55, "r²SCAN, half a hole": 538.71, "LAK, whole hole": 538.44}}, "change_from_the_perfect_film_eV": {"edge": {"r²SCAN, whole hole": 0.06, "r²SCAN, half a hole": 0.03, "LAK, whole hole": -0.04}, "mean energy": {"r²SCAN, whole hole": 0.25, "r²SCAN, half a hole": 0.15, "LAK, whole hole": 0.21}}, "run_times": ["r²SCAN ground state, with core levels and field gradients, in VASP, 2 runs (167 to 168 atoms): 645 to 762 s each on 16 vCPUs (AMD EPYC).", "r²SCAN single point with a core hole, and its absorption at that density, in VASP, 2 runs (167 to 168 atoms): 1,611 to 2,129 s each on 16 vCPUs (AMD EPYC, Intel Xeon).", "r²SCAN single point with half a core hole, and its absorption at that density, in VASP, 2 runs (167 to 168 atoms): 1,443 to 2,631 s each on 16 vCPUs (AMD EPYC, Intel Xeon).", "LAK single point with a core hole, and its absorption at that density, in VASP, 2 runs (167 to 168 atoms): 2,310 to 2,355 s each on 16 vCPUs (Intel Xeon).", "LAK ground state, with core levels and field gradients, in VASP, 2 runs (167 to 168 atoms): 699 to 787 s each on 16 vCPUs (AMD EPYC)."]}